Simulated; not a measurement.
{"formula": "RbLaPdO3", "space_group": "C2/m", "property": "spin–orbit splittings at the band edges", "method": {"name": "r²SCAN with spin–orbit coupling", "program": "dft", "known_error": "In our tests on 11 semiconductors with no atom heavier than tellurium, r²SCAN's split-off energies were typically 5% under the measured ones (in Carrier and Wei, arXiv:cond-mat/0403409), while its gaps are usually too narrow, and its spin splittings have had only one test against measurement (Sakano et al., arXiv:1205.3005)."}, "notes": ["The bands, and so the gap, were made self-consistent with spin–orbit coupling, with no atom moved.", "The crystal has an inversion, which with time reversal keeps every level twofold, so no band's spins are split.", "Coordinates of k are in the reciprocal axes of the conventional cell."], "caution": "The crystal's structure or ground state is in some doubt; see the notes after the results.", "values": {"r²SCAN_gap_without_the_coupling_eV": 0.66, "r²SCAN_gap_with_the_coupling_eV": 0.67, "valence_top_at": "near k = (0.03, 0.49, 0)", "conduction_bottom_at": "zone-boundary point k = (1, 0, 0)", "valence_spin_splitting_meV": 0, "valence_spin_splitting_coefficient_α_eV_Å": 0, "conduction_spin_splitting_meV": 0, "conduction_spin_splitting_coefficient_α_eV_Å": 0}, "structure": {"cell": {"a": 13.509, "b": 3.997, "c": 7.804, "beta": 105.18}, "sites": [["Rb", "4i", 0.1398, 0, 0.0625], ["La", "4i", 0.1501, 0, 0.5797], ["Pd", "4i", 0.4921, 0, 0.7149], ["O", "4i", 0.0075, 0, 0.314], ["O", "4i", 0.3333, 0, 0.6296], ["O", "4i", 0.3519, 0, 0.2275]], "relaxed_in": "r²SCAN", "starting_structure": "a calculated one, made by putting other elements into a structure from the Materials Project or the Crystallography Open Database and relaxing it with the learned potential PET-OMat"}, "ground_state": {"method": "r²SCAN", "program": "dft", "energy_above_hull_meV_per_atom": 0, "magnetic_order": "none"}, "notes_on_the_results": {"notes": ["Without the coupling, neither edge is a threefold level that lies clear of the other bands, so no split-off energy is given.", "The remaining notes are on the crystal's structure and ground state.", "In our tests on compounds of Rh, Ir, Pd, Pt or Au with oxygen or a halogen, so narrow a gap in r²SCAN was typically 45 to 65% narrower than HSE06's, which may itself be too wide."]}, "run_times": {"this_property": ["r²SCAN+SOC single point with band energies (12 atoms, 80 k-points, with a search for the band edges over many further k-points): 14 s on 16 vCPUs (AMD EPYC)."]}}